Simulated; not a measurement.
{"reaction": "BH2(NEt2) → BH2 + NEt2", "what": "Loss of NEt2 from (diethylamino)borane as a radical, in the gas", "ligands": {"NEt2": "diethylamido"}, "about": "Each species is calculated as one uncharged molecule in vacuum, in its lowest form found, whatever its form in a real solid, liquid or vapour. Molecules are chosen to fill series, and some have never been made.", "series": ["Loss of NEt2 from MH2(NEt2) as a radical, in the gas", "Loss of X from BH2X as a radical, in the gas", "Loss of NEt2 from B(NEt2)Z2 as a radical, in the gas"], "method": {"program": "The DFT code, in Gaussian basis sets, with all electrons and scalar relativity (X2C).", "structures": "Shapes, conformers and spins were searched with the learned potential OrbMol-v2. The lowest few of each spin were then relaxed in PBE0-D3(BJ), which also gave the harmonic vibrations. That used x2c-TZVPPall on C and H, and the energies' basis on other atoms.", "energies": "Single points on those structures, each with a search for lower electronic states, in x2c-TZVPPall (quadruple zeta from K on) with added diffuse functions, and with no counterpoise correction. Open shells are unrestricted, and so is a singlet where that lowers it. Each species has the spin that is lowest in ωB97M-V, which is the main method. ωB97M(2) is a double hybrid.", "CCSD(T)": "On restricted Hartree–Fock orbitals, in x2c-TZVPPall, plus MP2's change on going to x2c-QZVPPall with added diffuse functions. Hf to Hg instead have cc-pwCVTZ-PP and cc-pwCVQZ-PP, with core potentials. The valence is correlated, with any shells just under it, and the rest is frozen. It isn't extrapolated to a complete basis.", "thermal_terms": "An ideal gas at 1 bar, of rigid rotors with PBE0-D3(BJ)'s unscaled harmonic vibrations. The entropy of modes under about 100 cm⁻¹ is damped by Grimme's formula. Only one conformer counts, so entropies and free energies of floppy molecules are rough. All the methods share these terms, and the spin–orbit shift.", "charges_and_bond_orders": "Intrinsic charges and spin populations come from the DFT code's own form of intrinsic atomic orbitals, and bond orders are Wiberg–Mayer indices in similar orbitals.", "spin_orbit_coupling": "Only degenerate radicals' first-order lowering is counted, from their PBE0 orbitals, or for a free atom from the DFT code's built-in PBE atom."}, "check_against_measurements": "This reaction counts as unchecked, as the check had too few cases like it. On 36 measured main-group bond enthalpies (nearly all to H, halogens or alkyls, and none of them to Ga or In), ωB97M-V is off by a mean of 10 kJ/mol (3.1%), and passes the marks that were set beforehand.", "check_of_the_search": "Of 139 random reactions that were searched again, with 2.5 times the effort and other random starts, 0 of 263 species and 2 of 32 saddles came out over 4 kJ/mol lower. The largest fall in a barrier was 41 kJ/mol (13%). The reaction enthalpies moved by a mean of 0.1 kJ/mol (0.04%). That leaves out 1 whose repeat hadn't ended.", "products_less_reactants": {"enthalpy_at_298_K_kJ_per_mol": {"ωB97M-V": 552.1, "PBE0-D3(BJ)": 534.6, "r²SCAN-D4": 515.4, "ωB97M(2)": 554.5, "CCSD(T)": 547.9}, "agreement": "The 5 values agree on its sign. They span 39 kJ/mol, or 7% of ωB97M-V's.", "its_parts_kJ_per_mol": {"ωB97M-V electronic energy": 579.1, "spin–orbit shift": 0.0, "PBE0-D3(BJ) zero-point energy": -34.8, "heating to 298 K": 7.9}, "PBE0-D3(BJ)_entropy_at_298_K_J_per_mol_K": 177, "ωB97M-V_Gibbs_energy_at_1_bar_kJ_per_mol": {"298 K": 499, "500 K": 463, "700 K": 427}, "D3(BJ)_dispersion's_part_of_PBE0's_value_kJ_per_mol": 9.3}, "the_broken_bond_in_PBE0-D3(BJ)": {"ligand": "NEt2", "distances_Å": {"B–N": 1.384}, "bond_order": 1.46, "relaxed_force_constant_N_per_m": 687, "ligand's_intrinsic_charge_e": 0.05, "ligand's_Bader_charge_e": -0.68, "electronic_energy_to_part_the_unrelaxed_fragments_kJ_per_mol": 578, "their_relaxation_afterwards_kJ_per_mol": {"the rest": -2, "the ligand": -16}}, "ceilings_on_the_rate": {"method": "A rough ceiling, as no path was searched: the equilibrium constant, times the rate at which the two products would rejoin if every collision of hard spheres 5 Å across did so, and at most kT/h. A barrier to rejoining, a change of spin or the need to line up makes the real rate lower, perhaps by powers of ten. It's the forward rate alone, in the high-pressure limit, so a small molecule at a reactor's pressure can be far slower, and a surface far faster. The rates aren't checked against measurements, and an error of 10 kJ/mol changes one 8-fold at 300 °C. The methods share their entropies, whose error can be tenfold too, and isn't in the spread.", "200 °C": {"log10_of_the_rate_per_s": {"ωB97M-V": -41.6, "PBE0-D3(BJ)": -39.7, "r²SCAN-D4": -37.6, "ωB97M(2)": -41.9, "CCSD(T)": -41.2}, "spread_across_methods_in_powers_of_ten": 4.3, "in_ωB97M-V": {"set_by": "the products' parting", "ΔH_kJ_per_mol": 554, "log10_of_the_prefactor_of_exp(−ΔH/RT)_per_s": 19.5}}, "300 °C": {"log10_of_the_rate_per_s": {"ωB97M-V": -31.0, "PBE0-D3(BJ)": -29.4, "r²SCAN-D4": -27.7, "ωB97M(2)": -31.2, "CCSD(T)": -30.6}, "spread_across_methods_in_powers_of_ten": 3.6, "in_ωB97M-V": {"set_by": "the products' parting", "ΔH_kJ_per_mol": 554, "log10_of_the_prefactor_of_exp(−ΔH/RT)_per_s": 19.5}}, "400 °C": {"log10_of_the_rate_per_s": {"ωB97M-V": -23.5, "PBE0-D3(BJ)": -22.2, "r²SCAN-D4": -20.7, "ωB97M(2)": -23.7, "CCSD(T)": -23.2}, "spread_across_methods_in_powers_of_ten": 3.0, "in_ωB97M-V": {"set_by": "the products' parting", "ΔH_kJ_per_mol": 554, "log10_of_the_prefactor_of_exp(−ΔH/RT)_per_s": 19.4}}}, "species": [{"species": "BH2(NEt2)", "name": "(diethylamino)borane", "formula": "C4H12BN", "spin": "singlet", "starts_relaxed": {"by the learned potential": 32, "by DFT, until clearly higher": 3}, "in_PBE0-D3(BJ)": {"bonds_to_the_centre": [{"ligand": "H", "count": 2, "distances_Å": {"B–H": 1.198}, "bond_order": 0.98, "relaxed_force_constant_N_per_m": 367, "ligand's_intrinsic_charge_e": 0.0}, {"ligand": "NEt2", "count": 1, "distances_Å": {"B–N": 1.384}, "bond_order": 1.46, "relaxed_force_constant_N_per_m": 687, "ligand's_intrinsic_charge_e": 0.05}], "angles_degrees": {"H–B–H": [122], "H–B–N": [119]}, "centre's_charge_e": {"intrinsic": -0.05, "Bader": 1.97}, "dipole_moment_D": 2.06, "highest_filled_level_eV": -7.33, "orbital_gap_eV": 7.13, "zero_point_energy_kJ_per_mol": 425.1, "entropy_at_298_K_J_per_mol_K": 354, "strongest_harmonic_infrared_bands_[cm⁻¹,km/mol]": [[1526, 86], [2561, 121], [2640, 145], [3053, 68], [3130, 81]], "atoms_Å": "B 0.000 0.000 0.000; H 1.119 0.180 0.386; H -0.299 0.118 -1.154; C -2.672 -2.111 0.461; C -2.351 -0.627 0.521; N -0.977 -0.355 0.914; C -0.704 -0.482 2.338; C -1.184 0.711 3.146; H -2.034 -2.608 -0.272; H -2.523 -2.599 1.425; H -3.713 -2.263 0.171; H -2.510 -0.177 -0.459; H -3.034 -0.127 1.214; H -1.168 -1.399 2.716; H 0.372 -0.599 2.459; H -2.261 0.862 3.049; H -0.683 1.621 2.814; H -0.966 0.564 4.206"}}, {"species": "BH2", "name": "boron dihydride", "formula": "H2B", "spin": "doublet", "⟨S²⟩_in_ωB97M-V": 0.751, "starts_relaxed": {"by the learned potential": 8, "by DFT, until clearly higher": 3}, "in_PBE0-D3(BJ)": {"bonds_to_the_centre": [{"ligand": "H", "count": 2, "distances_Å": {"B–H": 1.191}, "bond_order": 1.0, "relaxed_force_constant_N_per_m": 385, "ligand's_intrinsic_charge_e": 0.03}], "angles_degrees": {"H–B–H": [129]}, "centre's_charge_e": {"intrinsic": -0.07, "Bader": 1.27}, "centre's_intrinsic_spin_population": 1.02, "dipole_moment_D": 0.5, "highest_filled_level_eV": -6.16, "orbital_gap_eV": 3.82, "zero_point_energy_kJ_per_mol": 37.8, "entropy_at_298_K_J_per_mol_K": 194, "strongest_harmonic_infrared_bands_[cm⁻¹,km/mol]": [[978, 8], [2583, 14], [2755, 93]], "atoms_Å": "B 0.000 0.000 0.000; H -1.164 -0.142 0.206; H 0.718 -0.601 -0.736"}}, {"species": "NEt2", "name": "diethylaminyl radical", "formula": "C4H10N", "smiles": "CC[N]CC", "spin": "doublet", "⟨S²⟩_in_ωB97M-V": 0.754}], "run_times": ["search over shapes, conformers and spins, with the learned potential OrbMol-v2, 3 runs (3 to 18 atoms): 11 to 71 s each on 4 vCPUs (AMD EPYC).", "PBE0-D3(BJ) relaxations and vibrations, in the DFT code (18 atoms): 101 s on 8 vCPUs (AMD EPYC).", "single points in four functionals, with PBE0's charges and bond orders, in the DFT code (18 atoms): 72 s on 8 vCPUs (AMD EPYC).", "PBE0-D3(BJ) relaxations and vibrations, in the DFT code, 2 runs (3 to 15 atoms): 30 to 48 s each on 4 vCPUs (AMD EPYC).", "single points in four functionals, with PBE0's charges and bond orders, in the DFT code, 2 runs (3 to 15 atoms): 19 to 64 s each on 4 vCPUs (AMD EPYC).", "CCSD(T) in a triple-zeta basis, and MP2 in a quadruple-zeta one, in the DFT code, 2 runs (15 to 18 atoms): 96 to 129 s each on 16 vCPUs (AMD EPYC).", "CCSD(T) in a triple-zeta basis, and MP2 in a quadruple-zeta one, in the DFT code (3 atoms): 8 s on 4 vCPUs (AMD EPYC).", "PBE0-D3(BJ) single points of the two unrelaxed fragments, in the DFT code (15 atoms): 9 s on 4 vCPUs (AMD EPYC)."]}